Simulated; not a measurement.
{"formula": "Na4CrIr3S8", "space_group": "R-3m", "property": "magnetic ground state among collinear orders", "method": {"name": "r²SCAN", "program": "dft", "known_error": "On insulators without a U in our tests, it told rightly whether a magnet has a net moment or is an antiferromagnet in 124 of 135, missed measured ordered moments by 0.4 μB on average, and gave an order to 9 of 22 that really have none. Its competing phases and elements may have used any of our builds. Put on one zero, their energies agreed within 0.13 meV per atom in nine of ten, but about one magnetic run in fifty ended in another state."}, "notes": ["The moments are spins alone, and a site's is that within a sphere whose radius is about 0.4 of its atom's shortest bond.", "A label such as S2 counts that element's sites, in the structure's order.", "The values with spin–orbit coupling rest on a further run, with no atom moved and the spins started along c. All the others leave it out."], "caution": "Some of these results are doubtful; see the notes after them.", "structure": {"cell": {"a": 7.235, "c": 18.867}, "sites": [["Na", "3a", 0, 0, 0], ["Na", "9e", 0.5, 0, 0], ["Cr", "3b", 0, 0, 0.5], ["Ir", "9d", 0.5, 0, 0.5], ["S", "6c", 0, 0, 0.2287], ["S", "18h", 0.1647, 0.8353, 0.1018]], "relaxed_in": "r²SCAN", "starting_structure": "a calculated one from the Alexandria database"}, "values": {"magnetic_order": "antiferromagnetic", "kind_of_order_is_decided_in_this_method": true, "net_moment_μB_per_formula_unit": 0.0, "site_moments_μB": {"Cr": [2.8, -2.8], "S2": [0.03, -0.03]}, "with_spin_orbit": {"sizes_of_spin_moments_μB": {"Cr": 2.8}}, "without_it_on_the_same_k_points": {"sizes_of_spin_moments_μB": {"Cr": 2.8}}, "list_of_orders": [{"order": "the ground state's order (spins opposed in 2/3 of the Cr–Cr pairs at 7.23 Å and 2/3 at 7.55 Å)", "energy_meV_per_magnetic_atom": -10.6}, {"order": "spins opposed in 2/3 of the Cr–Cr pairs at 7.23 Å and 1/3 at 7.55 Å", "energy_meV_per_magnetic_atom": -10.5}, {"order": "spins opposed in none of the Cr–Cr pairs at 7.23 Å and all at 7.55 Å", "energy_meV_per_magnetic_atom": -1.2}, {"order": "parallel spins", "energy_meV_per_magnetic_atom": 0}]}, "ground_state": {"method": "r²SCAN", "program": "dft", "energy_above_hull_meV_per_atom": 28}, "notes_on_the_results": {"notes": ["By their coarse meshes of k-points, the list's energies can be several meV off.", "Spins are opposed in 2/3 of the Cr–Cr pairs at 7.23 Å and in 2/3 at 7.55 Å. The spins form alternating (012) layers, 5.2 Å apart. With its spins parallel, the net moment is 3.00 μB per formula unit, which counts the spin outside the spheres too.", "This is the lowest state found from five collinear starts. The list's distances and energies, per Cr, are from rougher runs with fewer k-points, on the structure relaxed from parallel spins. With the full k-points, and relaxed only where that promised a gain, this state lies 10.5 meV per Cr below parallel spins. Relaxing this order promised next to no gain, so its structure is the one to which the parallel start relaxed. The list leaves out the state without moments, which lies at +2536.", "By our own fit to the orders' energies, the Cr–Cr pairs at 7.23 Å favour opposed spins, yet this order has 1/3 of them parallel. So a non-collinear order, which this search leaves out, may be lower.", "Without a U, the gap in r²SCAN of a compound with moments on an open d shell can be several times too narrow."]}}